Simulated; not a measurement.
{"formula": "AuGe12Si16P3", "space_group": "P1", "property": "relaxed structure and formation energy", "method": {"name": "r²SCAN", "program": "dft", "known_error": "On alloys and other crystals with few anions or none in our tests, it missed measured formation enthalpies by 0.05 eV per atom and volumes by 1.5% on average. Its competing phases and elements may have used any of our builds. Put on one zero, their energies agreed within 0.13 meV per atom in nine of ten, but about one magnetic run in fifty ended in another state."}, "notes": ["A learned potential took the relaxation's first steps, and DFT finished it. No distortion of lower symmetry was looked for, except any that an order of spins or orbitals brings, so the crystal may be unstable against one.", "The values with spin–orbit coupling rest on a further run, with no atom moved. All the others leave it out.", "The hull is built from a list of measured and predicted phases of these elements, in the same method. Most of those were relaxed by a learned potential and then loosely by DFT, which in a few left the potential's cell as it was.", "In our tests the cohesive energies of 22 transition metals missed by 0.4 eV per atom on average, and a compound carries its elements' errors in proportion.", "A label such as Ge1 counts that element's sites, in the structure's order.", "Our list of phases has no other structure of this formula, so none was compared.", "In an intermetallic compound, boride, carbide or silicide of a transition metal, the gap in r²SCAN can be too wide as well as too narrow."], "caution": "Some of these results are doubtful; see the notes after them.", "structure": {"cell": {"a": 6.746, "b": 10.312, "c": 10.318, "alpha": 81.79, "beta": 83.81, "gamma": 71.05}, "sites": [["Au", "1a", 0.0025, 0.0001, -0.0016], ["Ge", "1a", 0.3565, 0.8027, 0.343], ["Ge", "1a", 0.359, 0.6727, 0.7195], ["Ge", "1a", 0.3691, 0.29, 0.8486], ["Ge", "1a", 0.4895, 0.1846, 0.4176], ["Ge", "1a", 0.4971, 0.5624, 0.2954], ["Ge", "1a", 0.5029, 0.0498, 0.7939], ["Ge", "1a", 0.8637, 0.3545, 0.6553], ["Ge", "1a", 0.8649, 0.6155, 0.9112], ["Ge", "1a", 0.8811, 0.9842, 0.7858], ["Ge", "1a", 0.9808, 0.3756, 0.8658], ["Ge", "1a", 0.9876, 0.1196, 0.5964], ["Ge", "1a", 0.9906, 0.5025, 0.4829], ["Si", "1a", 0.361, 0.5525, 0.0918], ["Si", "1a", 0.3615, 0.0432, 0.5917], ["Si", "1a", 0.365, 0.1708, 0.2078], ["Si", "1a", 0.3664, 0.4212, 0.468], ["Si", "1a", 0.4885, 0.4334, 0.6723], ["Si", "1a", 0.4943, 0.8134, 0.5468], ["Si", "1a", 0.5002, 0.3178, 0.0473], ["Si", "1a", 0.5056, 0.9322, 0.1678], ["Si", "1a", 0.8647, 0.7353, 0.5346], ["Si", "1a", 0.8667, 0.1077, 0.3917], ["Si", "1a", 0.8702, 0.8585, 0.1607], ["Si", "1a", 0.8753, 0.479, 0.2786], ["Si", "1a", 0.9797, 0.8725, 0.3621], ["Si", "1a", 0.9799, 0.7556, 0.7336], ["Si", "1a", 0.9869, 0.6295, 0.1172], ["Si", "1a", 0.9895, 0.2511, 0.2258], ["P", "1a", 0.374, 0.9175, 0.9732], ["P", "1a", 0.4883, 0.6941, 0.9272], ["P", "1a", 0.8609, 0.2372, 0.0348]], "relaxed_in": "r²SCAN", "before_relaxation": {"source": "a calculated one from the Open Quantum Materials Database", "space_group": "P1", "cell": {"a": 6.8, "b": 10.398, "c": 10.403, "alpha": 81.76, "beta": 83.81, "gamma": 71.04}, "sites": [["Au", "1a", 0, 0, 0], ["Ge", "1a", 0.3554, 0.8037, 0.343], ["Ge", "1a", 0.3588, 0.6727, 0.7187], ["Ge", "1a", 0.3698, 0.2897, 0.8496], ["Ge", "1a", 0.4894, 0.1849, 0.4177], ["Ge", "1a", 0.4987, 0.5624, 0.2952], ["Ge", "1a", 0.503, 0.0485, 0.7943], ["Ge", "1a", 0.864, 0.3543, 0.655], ["Ge", "1a", 0.8649, 0.6163, 0.9112], ["Ge", "1a", 0.8827, 0.9831, 0.786], ["Ge", "1a", 0.98, 0.3756, 0.8667], ["Ge", "1a", 0.9867, 0.1191, 0.5949], ["Ge", "1a", 0.9914, 0.5028, 0.4818], ["Si", "1a", 0.3604, 0.553, 0.092], ["Si", "1a", 0.3608, 0.0431, 0.5917], ["Si", "1a", 0.3658, 0.1706, 0.2073], ["Si", "1a", 0.3675, 0.4216, 0.4682], ["Si", "1a", 0.4887, 0.433, 0.6723], ["Si", "1a", 0.4949, 0.8142, 0.5465], ["Si", "1a", 0.4997, 0.3187, 0.0484], ["Si", "1a", 0.5058, 0.9323, 0.1677], ["Si", "1a", 0.8643, 0.7358, 0.5333], ["Si", "1a", 0.8667, 0.108, 0.3897], ["Si", "1a", 0.8692, 0.8573, 0.1618], ["Si", "1a", 0.8774, 0.478, 0.2774], ["Si", "1a", 0.9781, 0.8733, 0.3619], ["Si", "1a", 0.9793, 0.7552, 0.7319], ["Si", "1a", 0.9874, 0.6294, 0.1175], ["Si", "1a", 0.9912, 0.2508, 0.2253], ["P", "1a", 0.3729, 0.9168, 0.9744], ["P", "1a", 0.4874, 0.6944, 0.9279], ["P", "1a", 0.8596, 0.2374, 0.036]]}}, "values": {"formation_energy_eV_per_atom": 0.027, "energy_above_hull_meV_per_atom": 72, "cohesive_energy_eV_per_atom": 4.19, "band_gap_eV": 0.13, "gap_is_direct": false, "least_direct_gap_eV": 0.28, "density_g_per_cm3": 3.99, "volume_Å3_per_atom": 20.95, "magnetic_order": "none", "formation_energy_with_spin_orbit_eV_per_atom": 0.025, "band_gap_with_spin_orbit_eV": 0.11, "least_direct_gap_with_spin_orbit_eV": 0.26, "dimensions_of_bonding": 3, "is_polar": true, "nearest_neighbours_Å": {"P–P": 2.28, "Si–P": 2.28, "Si–Si": 2.32, "Ge–P": 2.34, "Au–Si": 2.36, "Ge–Si": 2.36}, "neighbours": {"Au": "1 Si at 2.36 Å, 2 P at 2.37 and 2.39 Å and 1 Ge at 2.47 Å [AuSiP₂Ge tetrahedron, angles 105 to 114°]", "Ge1, Ge5 and Ge12": "3 Si at 2.39 to 2.42 Å and 1 Ge at 2.44 to 2.45 Å", "Ge2": "3 Si (1 at 2.41, 1 at 2.43 and 1 at 2.44 Å) and 1 P at 2.46 Å [GeSi₃P tetrahedron]", "Ge3 and Ge11": "2 Si at 2.38 to 2.42 Å and 2 Ge at 2.42 to 2.47 Å", "Ge4": "4 Si (1 at 2.40, 2 at 2.42 and 1 at 2.44 Å) [tetrahedron]", "Ge6": "1 P at 2.40 Å, 1 Si at 2.40 Å and 2 Ge at 2.41 and 2.47 Å", "Ge7": "1 Si at 2.39 Å and 3 Ge (1 at 2.43, 1 at 2.44 and 1 at 2.45 Å)", "Ge8": "2 Si at 2.39 and 2.40 Å, 1 P at 2.40 Å and 1 Ge at 2.44 Å", "Ge9": "1 Si at 2.36 Å, 2 Ge at 2.41 and 2.42 Å and 1 Au at 2.47 Å", "Ge10": "1 P at 2.34 Å and 3 Ge (1 at 2.44, 1 at 2.45 and 1 at 2.47 Å)", "Si1, Si7 and Si8": "1 P at 2.30 to 2.36 Å, 2 Si at 2.32 to 2.41 Å and 1 Ge at 2.41 to 2.42 Å", "Si2, Si4, Si5 and Si14": "1 Si at 2.33 to 2.38 Å and 3 Ge at 2.36 to 2.44 Å", "Si3": "3 Si (2 at 2.39 and 1 at 2.41 Å) and 1 Ge at 2.44 Å", "Si6, Si10 and Si12": "2 Si at 2.34 to 2.36 Å and 2 Ge at 2.38 to 2.43 Å", "Si9, Si13 and Si15": "3 Si at 2.32 to 2.38 Å and 1 Ge at 2.39 to 2.40 Å", "Si11": "3 Si (2 at 2.32 and 1 at 2.33 Å) and 1 Au at 2.36 Å", "Si16": "1 P at 2.28 Å and 3 Si (1 at 2.35, 1 at 2.36 and 1 at 2.39 Å)", "P1": "1 P at 2.28 Å, 1 Si at 2.32 Å, 1 Au at 2.37 Å and 1 Ge at 2.40 Å", "P2": "1 P at 2.28 Å, 1 Si at 2.36 Å and 2 Ge at 2.40 and 2.46 Å", "P3": "2 Si at 2.28 and 2.30 Å, 1 Ge at 2.34 Å and 1 Au at 2.39 Å [PSi₂GeAu tetrahedron, angles 105 to 114°]"}, "lowest_mixture_of_other_formulas": [{"formula": "Si", "share_of_atoms": 0.406}, {"formula": "Ge", "share_of_atoms": 0.375}, {"formula": "SiP", "space_group": "Cmc2_1", "share_of_atoms": 0.125, "formation_energy_eV_per_atom": -0.182, "structure_is_from": "the Materials Project"}, {"formula": "AuSiP", "space_group": "R3m", "share_of_atoms": 0.094, "formation_energy_eV_per_atom": -0.239, "structure_is_from": "the Materials Project"}], "energy_above_that_mixture_meV_per_atom": 72}, "notes_on_the_results": {"notes": ["With a gap as narrow as this crystal's, r²SCAN can put the wrong valley lowest, as it does in Ge.", "The formation energy is relative to fcc Au, diamond Ge, diamond Si and black P (measured enthalpies usually start from red P or else from white P, which lies higher).", "No moments survive from a start with parallel spins.", "The band gap is indirect, from Γ to the zone-boundary point k = (0.5, 0, 0). The least direct gap lies at Γ. Here k is in the reciprocal axes of the conventional cell.", "Spin–orbit coupling changes the gap by at most a third, and on average narrows the direct gaps by under a third of the least one, so the bands are taken not to be inverted by it. Its band edges weren't searched for again with spin–orbit coupling, so its gap with that may be too wide."]}, "run_times": {"relaxation_and_ground_state": ["The learned potential PET-MAD, first guess at the structure, which DFT may not use (32 atoms): 10 s on 4 vCPUs (Intel Xeon).", "r²SCAN single point, 6 runs (32 atoms): from 11 s (24 k-points, light settings) to 48 s (96 k-points) on 16 vCPUs (AMD EPYC), summing to 2.9 min.", "r²SCAN relaxation (32 atoms, 72 k-points, 6 steps): 91 s on 16 vCPUs (AMD EPYC).", "r²SCAN single point with band energies, 2 runs (32 atoms, 40 k-points): 55 s (bands at 67 k-points) and 94 s (bands at 129 k-points) on 16 vCPUs (AMD EPYC).", "r²SCAN+SOC single point with band energies (32 atoms, 24 k-points, bands at 12 k-points): 73 s on 16 vCPUs (AMD EPYC).", "Together these used 2.2 vCPU-hours."]}}